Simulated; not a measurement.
{"formula": "Sr2Rh4Ga3Sn", "space_group": "P-4m2", "property": "relaxed structure and formation energy", "method": {"name": "r²SCAN", "program": "dft", "known_error": "On alloys and other crystals with few anions or none in our tests, it missed measured formation enthalpies by 0.05 eV per atom and volumes by 1.5% on average. Its competing phases and elements may have used any of our builds. Put on one zero, their energies agreed within 0.13 meV per atom in nine of ten, but about one magnetic run in fifty ended in another state."}, "notes": ["A learned potential took the relaxation's first steps, and DFT finished it. No distortion of lower symmetry was looked for, except any that an order of spins or orbitals brings, so the crystal may be unstable against one.", "The values with spin–orbit coupling rest on a further run, with no atom moved. All the others leave it out.", "The hull is built from a list of measured and predicted phases of these elements, in the same method. Most of those were relaxed by a learned potential and then loosely by DFT, which in a few left the potential's cell as it was.", "In our tests the cohesive energies of 22 transition metals missed by 0.4 eV per atom on average, and a compound carries its elements' errors in proportion.", "The states at the Fermi level are averaged over about 0.1 eV.", "A label such as Rh1 counts that element's sites, in the structure's order.", "The formation energy is relative to fcc Sr (ferromagnetic in r²SCAN, unlike the real metal; the moments lower that metal by about 8 meV per Sr atom), fcc Rh, α-Ga and grey Sn.", "Our list of phases has no other structure of this formula, so none was compared.", "r²SCAN puts grey tin, the reference for Sn, about 0.1 eV per atom too far below white tin, the metal (against the real difference in Mehl et al., arXiv:2010.07168). So a metal's formation energy can be about 0.1 eV too high for each Sn atom, as our fit to measured intermetallics also finds, with a wide scatter. That changes its energy above the hull only where elemental Sn is a competing phase."], "values": {"formation_energy_eV_per_atom": -0.698, "energy_above_hull_meV_per_atom": 49, "cohesive_energy_eV_per_atom": 4.41, "band_gap_eV": 0.0, "states_at_fermi_level_per_eV_per_atom": 0.5, "unenhanced_sommerfeld_coefficient_mJ_per_K2_per_mol_of_atoms": 1.18, "density_g_per_cm3": 7.68, "volume_Å3_per_atom": 19.79, "magnetic_order": "none", "formation_energy_with_spin_orbit_eV_per_atom": -0.695, "band_gap_with_spin_orbit_eV": 0.0, "states_at_fermi_level_with_spin_orbit_per_eV_per_atom": 0.5, "dimensions_of_bonding": 3, "is_polar": false, "nearest_neighbours_Å": {"Rh–Ga": 2.5, "Rh–Sn": 2.59, "Sr–Rh": 3.24}, "neighbours": {"Sr": "8 Rh (4 at 3.24 and 4 at 3.40 Å), 7 Ga (4 at 3.34, 2 at 3.50 and 1 at 3.55 Å) and 2 Sn at 3.50 Å", "Rh1 and Rh2": "4 Ga at 2.50 Å, 4 Rh at 3.11 Å and 4 Sr at 3.24 Å", "Rh3": "3 Ga (1 at 2.56 and 2 at 2.59 Å), 2 Sn at 2.59 Å and 4 Sr at 3.40 Å", "Ga1": "4 Rh at 2.59 Å, 4 Sn at 3.11 Å and 4 Sr at 3.50 Å [distorted cuboctahedron]", "Ga2": "5 Rh (4 at 2.50 and 1 at 2.56 Å) and 5 Sr (4 at 3.34 and 1 at 3.55 Å)", "Sn": "4 Rh at 2.59 Å, 4 Ga at 3.11 Å and 4 Sr at 3.50 Å [distorted cuboctahedron]"}, "shortest_distances_of_other_pairs_Å": {"Ga–Ga": 3.9}, "lowest_mixture_of_other_formulas": [{"formula": "SrRh2Ga2", "space_group": "Fddd", "share_of_atoms": 0.625, "formation_energy_eV_per_atom": -0.768, "structure_is_from": "the Materials Project"}, {"formula": "Sr3Rh4Sn4", "space_group": "I-43m", "share_of_atoms": 0.275, "formation_energy_eV_per_atom": -0.705, "structure_is_by_analogy": true}, {"formula": "RhGa", "space_group": "Pm-3m", "share_of_atoms": 0.1, "formation_energy_eV_per_atom": -0.727, "structure_is_from": "the Materials Project"}], "energy_above_that_mixture_meV_per_atom": 49}, "structure": {"cell": {"a": 4.404, "c": 10.199}, "sites": [["Sr", "2g", 0, 0.5, 0.2331], ["Rh", "1a", 0, 0, 0], ["Rh", "1b", 0.5, 0.5, 0], ["Rh", "2g", 0, 0.5, 0.6341], ["Ga", "1c", 0.5, 0.5, 0.5], ["Ga", "2g", 0, 0.5, 0.8848], ["Sn", "1d", 0, 0, 0.5]], "relaxed_in": "r²SCAN", "before_relaxation": {"source": "a calculated one from the Alexandria database", "space_group": "P-4m2", "cell": {"a": 4.454, "c": 10.233}, "sites": [["Sr", "2g", 0, 0.5, 0.2334], ["Rh", "1a", 0, 0, 0], ["Rh", "1b", 0.5, 0.5, 0], ["Rh", "2g", 0, 0.5, 0.6347], ["Ga", "1c", 0.5, 0.5, 0.5], ["Ga", "2g", 0, 0.5, 0.8842], ["Sn", "1d", 0, 0, 0.5]]}}, "notes_on_the_results": {"notes": ["No lower state came from starting with parallel or opposed spins."]}, "run_times": {"relaxation_and_ground_state": ["The learned potential PET-MAD, first guess at the structure, which DFT may not use (10 atoms): 10 s on 4 vCPUs (AMD EPYC).", "r²SCAN single point, 9 runs (10 atoms): from 11 s (192 k-points, light settings) to 35 s (192 k-points, spin-polarised, light settings) on 4 vCPUs (AMD EPYC), summing to 3.3 min.", "r²SCAN single point, 3 runs (20 atoms, spin-polarised, light settings): from 19 s (98 k-points) to 30 s (96 k-points) on 16 vCPUs (AMD EPYC), summing to 71 s.", "r²SCAN relaxation (10 atoms, 196 k-points, 5 steps): 12 s on 16 vCPUs (AMD EPYC).", "r²SCAN single point with band energies (10 atoms, 256 k-points, bands at 115 k-points): 16 s on 16 vCPUs (AMD EPYC).", "r²SCAN single point with density of states (10 atoms, 147 k-points, 1,176-point k-mesh for the density of states): 14 s on 16 vCPUs (AMD EPYC).", "r²SCAN+SOC single point with density of states (10 atoms, 147 k-points, 1,176-point k-mesh for the density of states): 38 s on 16 vCPUs (AMD EPYC).", "Together these used 54 vCPU-minutes."]}}